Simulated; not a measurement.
{"formula": "Rb3UCl7", "space_group": "Cm", "property": "effective masses", "method": {"name": "r²SCAN+U without spin–orbit coupling or phonons, as the bare bands' conductivity masses, averaged over each edge's carriers at 300 K", "program": "The DFT code and BoltzTraP2 26.3.1"}, "notes": ["A carrier's mass is the harmonic mean over directions.", "The distance to the next band is the least at one k-point, among the states within 0.1 eV of the edge.", "A density-of-states mass is that of one band with both spins which would hold as many carriers.", "The moments are held in their order, which a real crystal may have lost at 300 K. Another order, even of nearly the same energy, can halve or double a heavy mass.", "Values are capped at 50 mₑ. A heavier mass is only rough, and the interpolation's noise can make it far too light.", "These masses can depend strongly on the U, and with the same U two codes differed by a quarter in one of our tests. Real carriers in such a crystal may hop as small polarons, which are left out.", "In reality an actinide's 5f bands are much changed by spin–orbit coupling and by correlation, which are left out, so the figures for any edge that is made of them are only a rough guide.", "Coordinates of k are in the reciprocal axes of the conventional cell.", "The remaining notes are on the crystal's structure and ground state.", "The ground state's moments on uranium are the spins alone, without the orbital moments that spin–orbit coupling brings. The real moments on uranium, and their order, may be quite different, or they may vanish.", "In our tests on UO₂, CeO₂ and CeF₃, the gap in r²SCAN+U was about 1 to 3 eV too narrow (against the measured gaps in Chen and Kaltsoyannis, J. Phys. Chem. C 126, 11426, 2022; Lukens et al., Chemical Science, 2023; and Itoh et al., Journal of Luminescence, 2009).", "With spin–orbit coupling a gap in r²SCAN+U is usually too narrow, so it needn't be nearer the real one than the gap without.", "r²SCAN+U can choose the wrong magnetic order, or give one to a crystal that really has none."], "caution": "Some of these results are doubtful; see the notes after them.", "values": {"electron_mass_mₑ": "over 50", "electron_masses_by_direction_mₑ": {"at 13° from c": "over 50", "along b": "over 50", "at 13° from the normal to the bc plane": "over 50"}, "electron_density_of_states_mass_mₑ": 17, "effective_density_of_conduction_states_at_300_K_per_cm3": 1.7e+21, "conduction_bottom_at": "zone-boundary point k = (0, 0, 0.5)", "distance_to_the_next_conduction_band_of_its_spin_eV": 0.18, "distance_to_the_conduction_bottom_of_the_other_spin_eV": 1.04, "hole_mass_mₑ": 49, "hole_masses_by_direction_mₑ": {"at 2° from the normal to the ab plane": 26, "along b": 50, "at 2° from a": "over 50"}, "hole_density_of_states_mass_mₑ": 12, "effective_density_of_valence_states_at_300_K_per_cm3": 1.1e+21, "valence_top_at": "zone-boundary point k = (0, 0, 0.5)", "distance_to_the_next_valence_band_of_its_spin_eV": 0.08, "distance_to_the_valence_top_of_the_other_spin_eV": 0.41}, "structure": {"cell": {"a": 11.059, "b": 10.233, "c": 8.399, "beta": 126.76}, "sites": [["Rb", "2a", 0, 0, 0], ["Rb", "4b", -0.0111, 0.2726, 0.4108], ["U", "2a", 0.4456, 0, 0.8599], ["Cl", "2a", 0.1524, 0, 0.4851], ["Cl", "2a", 0.2972, 0, 0.0182], ["Cl", "2a", 0.6275, 0, 0.7518], ["Cl", "4b", 0.135, 0.3343, 0.1662], ["Cl", "4b", 0.3773, 0.246, 0.7041]], "relaxed_in": "r²SCAN+U (U = 1 eV on uranium)", "starting_structure": "a calculated one from the Alexandria database"}, "ground_state": {"method": "r²SCAN+U", "program": "dft", "energy_above_hull_meV_per_atom": 30, "magnetic_order": "ferromagnetic", "kind_of_order_is_decided_in_this_method": false}, "notes_on_the_results": {"notes": ["Electrons, whose edge lies at the zone-boundary point k = (0, 0, 0.5): 110 mₑ at 13° from c, 390 along b and 620 at 13° from the normal to the bc plane, with a harmonic mean of 220. Their density-of-states mass, that of one band with both spins which would hold as many carriers as all their valleys do, is 16.6 mₑ. At the edge's own wavevector, the next band of its spin lies 0.21 eV higher. Among the states within 0.1 eV of the edge, that vertical distance falls to about 0.18 eV. The other spin's edge lies about 1.04 eV higher.", "Holes, whose edge lies at the zone-boundary point k = (0, 0, 0.5): 26.4 mₑ at 2° from the normal to the ab plane, 49.8 along b and 320 at 2° from a, with a harmonic mean of 49.1. Their density-of-states mass, that of one band with both spins which would hold as many carriers as all their valleys do, is 12.1 mₑ. At the edge's own wavevector, the next band of its spin lies 0.13 eV lower. Among the states within 0.1 eV of the edge, that vertical distance falls to about 0.08 eV. The other spin's edge lies about 0.41 eV lower.", "HSE06 puts the conduction bottom near k = (0.41, 0, −0.6), so the electrons' masses may differ from these.", "HSE06 puts the valence top near k = (0.41, 0, −0.6), so the holes' masses may differ from these.", "The gap of these bands, 1.77 eV, is well under HSE06's, 3.25, so their edges may be other states than the real ones, or have other shapes.", "The remaining notes are on the crystal's structure and ground state.", "The magnetic order is undecided, since the lowest states are too close to rank with confidence. The spins lie 7.5 Å or more apart and hardly couple, so they would be paramagnetic at all but the lowest temperatures."], "on_the_method": {"known_error": "We have no test on magnets or on bands as narrow as its electrons' and holes', whose masses depend strongly on the functional and the U, and whose real carriers often hop as small polarons."}}, "run_times": {"this_property": ["r²SCAN+U single point with band energies, 5 runs (11 atoms, 128 k-points, spin-polarised): from 72 s (bands at 2 k-points) to 6.2 min (bands at 320 k-points) on 16 vCPUs (Intel Xeon), summing to 16 min.", "BoltzTraP2, band interpolation and Boltzmann transport (11 atoms, 7 bands, 44 irreducible k-points): 4 s on 4 vCPUs (AMD EPYC).", "Together these used 4.2 vCPU-hours."]}}